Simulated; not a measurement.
{"material": "amorphous La₀.₉Ga₀.₁O₁.₅ on GaN", "family": "amorphous insulators on GaN and silicon carbide", "design": {"channel": "GaN", "host": "La", "guest": "Ga", "share": 0.1, "nitrogen": 0}, "what": "one cell of amorphous La₀.₉Ga₀.₁O₁.₅", "formula": "Ga4La34O57", "method": "Quenched from the melt with the learned potential PET-MAD, which also gave the vibrations, and relaxed with its cell in r²SCAN (our DFT code). The gap with vibrations is from one snapshot, so its difference from the gap at rest is noisy. A gap is at Γ. It passes over one filled level for every 20 anions, and up to as many empty ones that are spread over fewer than ten atoms. The optical permittivity is from r²SCAN in VASP.", "check_against_measurements": {"summary": "Barriers for holes were compared with 18 photoemission values from three groups, mostly of simple oxides on GaN. A change of insulator within one group's values was 0.63 eV off, against 1.03 eV for predicting no change, but among the metal oxides alone it was hardly better than predicting no change. Barriers for electrons failed the same check (1.6 eV off, no better than no change), and oxynitrides, the interface's own dipole and the other properties are unchecked.", "properties": {"barrier for holes": {"bar": "missed, with an error in a change of 0.63 eV, where 0.5 was allowed and predicting no change gives 1.03", "least_change_taken_as_resolved": "0.65 eV"}}, "failed": {"barrier for electrons": "an error in a change of 1.63 eV, against a bar of 0.50 and 1.60 for predicting no change"}}, "known_limit": "Against 12 measured cases on GaN and SiC, ten of this method's conduction edges were within about 0.8 eV, as often high as low. MgO's was about 3 eV too low, and that of an oxide of Al and Ti 1.5 eV too high. So a change in the barrier for electrons between insulators was no better than predicting none.", "caveats": ["By our own rule, a cell is partly crystallised if its cations' strongest Bragg peak is over half a perfect crystal's. Glassy ones have 0.15 to 0.4 of it, and some lie between.", "The hybrid's gaps of these glasses can miss those of real films by about 2 eV either way. Silica's is 9.9 eV against a measured 8.9 (Afanas'ev and Stesmans, 2000), and MgO's barriers on GaN are 2.3 eV for holes and 0.1 for electrons, against a measured 1.2 and 2.8 (Supardan and colleagues, 2019)."], "quench_ps": 13.8, "partly_crystallised": false, "density_g_cm3": 5.929, "optical_permittivity_zz": 4.077, "gap_ev": {"r2scan": 3.766, "hse06": 4.768, "dielectric_dependent_pbe0": 5.462, "dielectric_dependent_pbe0_with_vibrations": 5.316}, "cations": {"Ga": {"anions_around": 4.0, "median_bond_angstrom": 1.846}, "La": {"anions_around": 6.206, "median_bond_angstrom": 2.468}}, "largest_force_left_ev_angstrom": 0.019, "structure_from_learned_potential": {"lattice_angstrom": [[11.811, 0.0, 0.0], [0.0, 11.811, 0.0], [0.0, 0.0, 11.811]], "sites_fractional": [["O", 0.5906, 0.667, 0.4463], ["Ga", 0.6049, 0.5344, 0.7837], ["La", 0.2815, 0.3496, 0.0837], ["O", 0.0713, 0.3275, 0.1026], ["La", 0.3949, 0.6518, 0.1512], ["La", 0.3267, 0.5197, 0.819], ["O", 0.3791, 0.9367, 0.2513], ["O", 0.8731, 0.9057, 0.6682], ["La", 0.2063, 0.3196, 0.5753], ["O", 0.5955, 0.0577, 0.0992], ["La", 0.1901, 0.8653, 0.2508], ["La", 0.4562, 0.9256, 0.0672], ["La", 0.1984, 0.5786, 0.3918], ["O", 0.0635, 0.1563, 0.9057], ["O", 0.6556, 0.1053, 0.3987], ["La", 0.1316, 0.684, 0.9986], ["O", 0.3773, 0.8375, 0.6095], ["La", 0.2094, 0.019, 0.9412], ["La", 0.5985, 0.3813, 0.0512], ["O", 0.8426, 0.6144, 0.4185], ["O", 0.1688, 0.0608, 0.3109], ["O", 0.3087, 0.488, 0.2523], ["O", 0.1147, 0.1366, 0.5899], ["O", 0.9389, 0.6506, 0.6535], ["La", 0.7598, 0.7337, 0.5626], ["O", 0.199, 0.3782, 0.7747], ["La", 0.4695, 0.2064, 0.8108], ["La", 0.7322, 0.3176, 0.6992], ["La", 0.2774, 0.0077, 0.6121], ["O", 0.718, 0.5469, 0.6736], ["O", 0.5024, 0.7641, 0.9731], ["La", 0.7139, 0.0236, 0.5798], ["O", 0.3245, 0.7211, 0.3343], ["La", 0.5001, 0.2139, 0.5006], ["La", 0.9894, 0.0807, 0.739], ["O", 0.3268, 0.2864, 0.409], ["La", 0.5072, 0.838, 0.7702], ["O", 0.3592, 0.2005, 0.6467], ["O", 0.1928, 0.6629, 0.8141], ["La", 0.915, 0.4782, 0.5483], ["O", 0.809, 0.6171, 0.1748], ["O", 0.6587, 0.2607, 0.8941], ["O", 0.8418, 0.1611, 0.6421], ["O", 0.5307, 0.4063, 0.716], ["La", 0.6813, 0.5365, 0.3189], ["La", 0.8648, 0.5961, 0.8317], ["O", 0.4122, 0.0415, 0.4628], ["O", 0.2777, 0.5443, 0.0142], ["O", 0.8293, 0.1136, 0.1504], ["O", 0.2605, 0.1413, 0.0906], ["O", 0.9123, 0.4016, 0.7557], ["La", 0.7342, 0.0997, 0.9745], ["O", 0.1432, 0.9526, 0.7665], ["La", 0.0318, 0.1281, 0.165], ["La", 0.012, 0.0226, 0.4447], ["O", 0.6612, 0.9828, 0.8112], ["O", 0.448, 0.3031, 0.1908], ["O", 0.3958, 0.0112, 0.8594], ["O", 0.676, 0.5241, 0.9211], ["O", 0.973, 0.7617, 0.8996], ["O", 0.0799, 0.4394, 0.461], ["O", 0.0725, 0.6492, 0.2291], ["O", 0.2769, 0.8037, 0.0776], ["Ga", 0.7883, 0.8903, 0.8018], ["La", 0.048, 0.3518, 0.8902], ["O", 0.1292, 0.8803, 0.5202], ["La", 0.7831, 0.2448, 0.3312], ["Ga", 0.4079, 0.387, 0.3174], ["La", 0.4642, 0.8427, 0.432], ["O", 0.6111, 0.8587, 0.5982], ["La", 0.9509, 0.4758, 0.1656], ["O", 0.7293, 0.7505, 0.8303], ["O", 0.8216, 0.852, 0.1017], ["O", 0.9871, 0.5248, 0.9829], ["La", 0.6778, 0.7075, 0.0452], ["O", 0.7625, 0.3838, 0.1928], ["O", 0.4882, 0.6329, 0.7495], ["La", 0.9032, 0.755, 0.2821], ["O", 0.4205, 0.355, 0.9435], ["O", 0.5996, 0.1742, 0.6574], ["O", 0.0742, 0.9276, 0.0607], ["La", 0.488, 0.5453, 0.5603], ["O", 0.7649, 0.3704, 0.4826], ["O", 0.9985, 0.9207, 0.2819], ["Ga", 0.939, 0.8793, 0.002], ["O", 0.8809, 0.9805, 0.8965], ["O", 0.5647, 0.5544, 0.1494], ["La", 0.0861, 0.7786, 0.6901], ["O", 0.3002, 0.5131, 0.5552], ["O", 0.797, 0.8828, 0.4188], ["La", 0.3461, 0.1219, 0.2769], ["O", 0.5306, 0.416, 0.4067], ["O", 0.9602, 0.1842, 0.3397], ["La", 0.7115, 0.9691, 0.2442], ["O", 0.5885, 0.821, 0.1925]]}, "structure_after_r2scan": {"lattice_angstrom": [[12.082, -0.298, -0.018], [-0.298, 12.156, 0.223], [-0.018, 0.223, 11.289]], "sites_fractional": [["O", 0.5893, 0.6749, 0.446], ["Ga", 0.6023, 0.5452, 0.7804], ["La", 0.2745, 0.3555, 0.0647], ["O", 0.0671, 0.3262, 0.0866], ["La", 0.3938, 0.6529, 0.1347], ["La", 0.3087, 0.5237, 0.7946], ["O", 0.3622, 0.9468, 0.2474], ["O", 0.8534, 0.9254, 0.6659], ["La", 0.201, 0.3118, 0.572], ["O", 0.6125, 0.0564, 0.0878], ["La", 0.1975, 0.8517, 0.2668], ["La", 0.4717, 0.9337, 0.0763], ["La", 0.1962, 0.5631, 0.3799], ["O", 0.0569, 0.1375, 0.9186], ["O", 0.6773, 0.1178, 0.4104], ["La", 0.1286, 0.6802, 0.9856], ["O", 0.3754, 0.8429, 0.6191], ["La", 0.2144, 0.9936, 0.9527], ["La", 0.5934, 0.3879, 0.054], ["O", 0.8278, 0.6323, 0.4203], ["O", 0.1461, 0.0425, 0.2878], ["O", 0.3162, 0.4822, 0.2333], ["O", 0.1124, 0.1313, 0.5946], ["O", 0.9332, 0.6817, 0.6551], ["La", 0.7563, 0.7501, 0.5602], ["O", 0.1844, 0.3679, 0.7812], ["La", 0.4633, 0.2211, 0.8153], ["La", 0.7295, 0.341, 0.6964], ["La", 0.2871, 0.0117, 0.6254], ["O", 0.7139, 0.5666, 0.6667], ["O", 0.5101, 0.7698, 0.9889], ["La", 0.7071, 0.0471, 0.6094], ["O", 0.3306, 0.7172, 0.3265], ["La", 0.4991, 0.2176, 0.4922], ["La", 0.9924, 0.0601, 0.7522], ["O", 0.3182, 0.2849, 0.4014], ["La", 0.5057, 0.8337, 0.7686], ["O", 0.3599, 0.2077, 0.6441], ["O", 0.1777, 0.6542, 0.7871], ["La", 0.9337, 0.5136, 0.54], ["O", 0.8167, 0.6122, 0.1778], ["O", 0.648, 0.276, 0.9009], ["O", 0.834, 0.1751, 0.7426], ["O", 0.5384, 0.4166, 0.7083], ["La", 0.6868, 0.5322, 0.3248], ["La", 0.8625, 0.6047, 0.8289], ["O", 0.4148, 0.0508, 0.459], ["O", 0.2755, 0.5535, 0.9981], ["O", 0.8382, 0.1204, 0.1345], ["O", 0.2561, 0.1489, 0.0757], ["O", 0.906, 0.4297, 0.7353], ["La", 0.7428, 0.1171, 0.9518], ["O", 0.1409, 0.9344, 0.7718], ["La", 0.033, 0.1336, 0.139], ["La", 0.0195, 0.0253, 0.4449], ["O", 0.6564, 0.9781, 0.8144], ["O", 0.4414, 0.2962, 0.1845], ["O", 0.3849, 0.0139, 0.8525], ["O", 0.6754, 0.533, 0.9223], ["O", 0.9479, 0.7446, 0.9456], ["O", 0.0761, 0.4239, 0.4586], ["O", 0.0736, 0.6231, 0.1949], ["O", 0.2677, 0.8114, 0.0658], ["Ga", 0.7798, 0.8904, 0.8099], ["La", 0.0225, 0.3379, 0.8715], ["O", 0.162, 0.9094, 0.4921], ["La", 0.8015, 0.2519, 0.3331], ["Ga", 0.4049, 0.3843, 0.3064], ["La", 0.4689, 0.8504, 0.4216], ["O", 0.6125, 0.8792, 0.5812], ["La", 0.9503, 0.472, 0.15], ["O", 0.7192, 0.7526, 0.8263], ["O", 0.8144, 0.845, 0.1312], ["O", 0.986, 0.5102, 0.9618], ["La", 0.6835, 0.7055, 0.0484], ["O", 0.7521, 0.3843, 0.1914], ["O", 0.4859, 0.6348, 0.7483], ["La", 0.9275, 0.7383, 0.2841], ["O", 0.4154, 0.3697, 0.9317], ["O", 0.5967, 0.1899, 0.6609], ["O", 0.0564, 0.9139, 0.1028], ["La", 0.484, 0.5475, 0.549], ["O", 0.7824, 0.3843, 0.4792], ["O", 0.0729, 0.6839, 0.4431], ["Ga", 0.9299, 0.8704, 0.0251], ["O", 0.8734, 0.9656, 0.9125], ["O", 0.5663, 0.5666, 0.1521], ["La", 0.1119, 0.7654, 0.6341], ["O", 0.2961, 0.5065, 0.5648], ["O", 0.8611, 0.8904, 0.3921], ["La", 0.322, 0.1254, 0.2724], ["O", 0.5237, 0.4157, 0.4028], ["O", 0.9648, 0.174, 0.3377], ["La", 0.7283, 0.9776, 0.2487], ["O", 0.5771, 0.854, 0.2317]]}, "run_times": ["r²SCAN and HSE06 on the channel's crystal in our DFT code (4 atoms): 11 s on 16 vCPUs (Intel Xeon).", "melt, quench and vibrations of the glass with PET-MAD, 6 runs (95 atoms): 1,772 to 2,278 s each on 4 vCPUs (AMD EPYC, Intel Xeon).", "r²SCAN relaxation of the glass in our DFT code, 6 runs (95 atoms): 140 to 1,035 s each on 16 vCPUs (AMD EPYC).", "levels of the glass in our DFT code, once with HSE06 and twice with dielectric-dependent PBE0, 6 runs (95 atoms): 300 to 562 s each on 16 vCPUs (AMD EPYC, Intel Xeon).", "melt and quench of the insulator on the channel with PET-MAD, 10 runs (277 atoms): 1,305 to 1,828 s each on 16 vCPUs (AMD EPYC).", "r²SCAN relaxation of the stack in our DFT code, 10 runs (367 atoms): 391 to 1,354 s each on 16 vCPUs (AMD EPYC, Intel Xeon)."]}